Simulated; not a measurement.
{"formula": "Na2MnGaS4", "space_group": "I-4", "property": "effective masses", "method": {"name": "r²SCAN without spin–orbit coupling or phonons, as the bare bands' conductivity masses, averaged over each edge's carriers at 300 K", "program": "The DFT code and BoltzTraP2 26.3.1"}, "notes": ["A carrier's mass is the harmonic mean over directions.", "The distance to the next band is the least at one k-point, among the states within 0.1 eV of the edge.", "The masses are averaged over magnetic domains.", "The moments are held in their order, which a real crystal may have lost at 300 K. Another order, even of nearly the same energy, can halve or double a heavy mass.", "The remaining notes are on the crystal's structure and ground state.", "r²SCAN can choose the wrong magnetic order, or give one to a crystal that really has none."], "caution": "Some of these results are doubtful; see the notes after them.", "values": {"electron_mass_mₑ": 19, "electron_masses_by_direction_mₑ": {"in the ab plane": 20, "along c": 16}, "electron_density_of_states_mass_mₑ": 13, "effective_density_of_conduction_states_at_300_K_per_cm3": 1.2e+21, "distance_to_the_next_conduction_band_of_its_spin_eV": 1.12, "hole_mass_mₑ": 2.0, "hole_masses_by_direction_mₑ": {"in the ab plane": 1.8, "along c": 2.7}, "hole_density_of_states_mass_mₑ": 2.3, "effective_density_of_valence_states_at_300_K_per_cm3": 8.6e+19, "distance_to_the_next_valence_band_of_its_spin_eV": 0.08}, "structure": {"cell": {"a": 6.609, "c": 7.928}, "sites": [["Na", "2a", 0, 0, 0], ["Na", "2c", 0, 0.5, 0.25], ["Mn", "2b", 0, 0, 0.5], ["Ga", "2d", 0, 0.5, 0.75], ["S", "8g", 0.1834, 0.265, 0.6048]], "relaxed_in": "r²SCAN", "starting_structure": "a calculated one from the Alexandria database"}, "ground_state": {"method": "r²SCAN", "program": "dft", "energy_above_hull_meV_per_atom": 60, "magnetic_order": "antiferromagnetic"}, "notes_on_the_results": {"notes": ["The magnetic cell is twice as large as the crystal's primitive cell. That folds the bands, so the next band can be the same one, brought from another wavevector.", "The remaining notes are on the crystal's structure and ground state.", "Without a U, the gap in r²SCAN of a compound with moments on an open d shell can be several times too narrow."], "on_the_method": {"known_error": "We have no test on magnets or on bands as narrow as its electrons', whose masses depend strongly on the functional, and whose real carriers often hop as small polarons."}}, "run_times": {"this_property": ["r²SCAN single point with band energies, 6 runs (16 atoms, 108 k-points, spin-polarised): from 14 s (bands at 1 k-point) to 2.8 min (bands at 320 k-points) on 16 vCPUs, summing to 6.6 min.", "BoltzTraP2, band interpolation and Boltzmann transport (16 atoms, 8 bands, 431 irreducible k-points): 6 s on 4 vCPUs (AMD EPYC).", "Together these used 1.8 vCPU-hours."]}}